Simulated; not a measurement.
{"formula": "C21H13BF2N2S", "space_group": "P-1", "property": "orbital make-up of the electronic states", "method": {"name": "r²SCAN+rVV10, with Löwdin's projections of the states", "program": "our DFT code", "known_error": "In our tests on 61 crystals, our DFT code and VASP agreed within 0.05 eV on a centre and 1 point on a share nine times in ten, but another choice of orbitals often changes a share by 10 to 60% of itself, and typically moves a centre by 0.1 eV, or by 0.3 for an early metal's d and 0.7 for a metal's p."}, "notes": ["Our DFT code projects the states on free atoms' orbitals, made orthogonal by Löwdin's method, and our own script averages over energy, so counts and shares are approximate.", "A shell's centre is the mean energy of the middle 80% of its filled states, over all its element's atoms, and its marks are the means around their 10% and 90% points. Its count includes its share of the bonds, so a formally empty shell has one too.", "Energies are from the valence-band top, and states are counted down to −12 eV. A shell may have gaps between its marks, so its centre is a mean and needn't be a level. Weight in a distant band can pull a mark far out, and the centre too.", "The shares of the highest filled and the lowest empty state are means over any states that are degenerate with them. Those within 0.3 eV can differ, since a flatter band nearby can outweigh that state.", "The rest of the states lies in shells that aren't named, such as most elements' outer s, or in no orbital, as between the atoms."], "caution": "Some of these results are doubtful; see the notes after them.", "values": {"filled_shells": {"C 2p": {"electrons_per_atom": 2.8, "centre_eV": -5.05, "lower_mark_eV": -9.6, "upper_mark_eV": -1.2}, "H 1s": {"electrons_per_atom": 0.7, "centre_eV": -6.3, "lower_mark_eV": -10.1, "upper_mark_eV": -3.5}, "B 2p": {"electrons_per_atom": 1.1, "centre_eV": -7.29, "lower_mark_eV": -10.0, "upper_mark_eV": -4.9}, "N 2p": {"electrons_per_atom": 3.5, "centre_eV": -5.9, "lower_mark_eV": -10.3, "upper_mark_eV": -1.5}, "S 3p": {"electrons_per_atom": 3.8, "centre_eV": -3.91, "lower_mark_eV": -7.6, "upper_mark_eV": -0.6}, "F 2p": {"electrons_per_atom": 5.5, "centre_eV": -5.12, "lower_mark_eV": -7.7, "upper_mark_eV": -3.5}}, "shares_within_0.3_eV_of_the_valence_band_top_percent": {"C 2p": 87, "S 3p": 11, "N 2p": 1, "the rest": 1}, "shares_within_0.3_eV_of_the_conduction_band_bottom_percent": {"C 2p": 87, "N 2p": 7, "S 3p": 2, "the rest": 3}, "shares_of_the_highest_filled_state_percent": {"C 2p": 86, "S 3p": 13, "the rest": 1}, "shares_of_the_lowest_empty_state_percent": {"C 2p": 89, "N 2p": 6, "S 3p": 1, "the rest": 3}}, "structure": {"cell": {"a": 7.876, "b": 10.522, "c": 11.002, "alpha": 109.66, "beta": 109.93, "gamma": 88.89}, "sites": [["C", "2i", 0.0312, 0.3014, 0.1009], ["C", "2i", 0.0324, 0.1942, 0.9858], ["C", "2i", 0.0438, 0.1528, 0.3959], ["C", "2i", 0.0649, 0.252, 0.5236], ["C", "2i", 0.0614, 0.75, 0.4127], ["C", "2i", 0.069, 0.6647, 0.2848], ["C", "2i", 0.0843, 0.0044, 0.2084], ["C", "2i", 0.0842, 0.0302, 0.7845], ["C", "2i", 0.1148, 0.9088, 0.0914], ["C", "2i", 0.1182, 0.6963, 0.8582], ["C", "2i", 0.1648, 0.1206, 0.3226], ["C", "2i", 0.2146, 0.3623, 0.5895], ["C", "2i", 0.2248, 0.7104, 0.2732], ["C", "2i", 0.2321, 0.4446, 0.5165], ["C", "2i", 0.2631, 0.7984, 0.9317], ["C", "2i", 0.2631, 0.9038, 0.0486], ["C", "2i", 0.3112, 0.821, 0.3941], ["C", "2i", 0.3318, 0.393, 0.7263], ["C", "2i", 0.3595, 0.5579, 0.5804], ["C", "2i", 0.4608, 0.5055, 0.7889], ["C", "2i", 0.4735, 0.5889, 0.7169], ["H", "2i", 0.0313, 0.418, 0.7901], ["H", "2i", 0.1224, 0.6148, 0.7677], ["H", "2i", 0.1433, 0.3813, 0.1583], ["H", "2i", 0.1412, 0.4213, 0.4107], ["H", "2i", 0.271, 0.6719, 0.1872], ["H", "2i", 0.2964, 0.175, 0.354], ["H", "2i", 0.322, 0.3273, 0.7817], ["H", "2i", 0.376, 0.7958, 0.8964], ["H", "2i", 0.3769, 0.9818, 0.1073], ["H", "2i", 0.3695, 0.6222, 0.5236], ["H", "2i", 0.4376, 0.8815, 0.4235], ["H", "2i", 0.4302, 0.3206, 0.2335], ["H", "2i", 0.4494, 0.4712, 0.1047], ["B", "2i", 0.2771, 0.9387, 0.6297], ["N", "2i", 0.1098, 0.9432, 0.6731], ["N", "2i", 0.213, 0.8457, 0.477], ["S", "2i", 0.2089, 0.1724, 0.9175], ["F", "2i", 0.3411, 0.069, 0.6493], ["F", "2i", 0.4158, 0.8819, 0.7077]], "relaxed_in": "r²SCAN+rVV10", "starting_structure": "a measured one from the Crystallography Open Database"}, "ground_state": {"method": "r²SCAN+rVV10", "program": "our DFT code", "energy_above_hull_meV_per_atom": 197, "magnetic_order": "none"}, "notes_on_the_results": {"notes": ["What a shell has below the lowest energy that is counted, as in the 2s bands of N, O and F, is left out, so its count can be short. That limit may run through a band here, so the marks and centres of H 1s and N 2p may depend on it.", "The remaining notes are on the crystal's structure and ground state.", "Its volume ends 6% smaller than in the measured structure from which it began. The calculation leaves out thermal and zero-point expansion.", "In our tests on crystals of molecules, so narrow a gap in r²SCAN+rVV10 was typically 25 to 40% narrower than HSE06's, which may itself be too narrow."]}, "run_times": {"this_property": ["Our DFT code, r²SCAN+rVV10 single point with density of states (80 atoms, 36 k-points, 288-point k-mesh for the density of states): 4.2 min on 16 vCPUs (AMD EPYC)."]}}